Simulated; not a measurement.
{"formula": "Mg2TiAu3", "space_group": "P4/mmm", "property": "orbital make-up of the electronic states", "method": {"name": "r²SCAN, with Löwdin's projections of the states", "program": "our DFT code", "known_error": "In our tests on 61 crystals, our DFT code and VASP agreed within 0.05 eV on a centre and 1 point on a share nine times in ten, but another choice of orbitals often changes a share by 10 to 60% of itself, and typically moves a centre by 0.1 eV, or by 0.3 for an early metal's d and 0.7 for a metal's p."}, "notes": ["Our DFT code projects the states on free atoms' orbitals, made orthogonal by Löwdin's method, and our own script averages over energy, so counts and shares are approximate.", "A shell's centre is the mean energy of the middle 80% of its filled states, over all its element's atoms, and its marks are the means around their 10% and 90% points. Its count includes its share of the bonds, so a formally empty shell has one too.", "Energies are from the Fermi level, and states are counted down to −12 eV, or −17 for Ti 3d. A shell may have gaps between its marks, so its centre is a mean and needn't be a level. Weight in a distant band can pull a mark far out, and the centre too.", "Densities of states are of both spins, and are converged to about 5%, except beside narrow peaks and in dips. Those at the Fermi level are averaged over about 0.1 eV, so beside a steep edge they take in its tail.", "These states are calculated without spin–orbit coupling, which would split Au 5d.", "The remaining notes are on the crystal's structure and ground state.", "r²SCAN can give a metal moments that are too large, or that the real one lacks, and can choose the wrong order."], "caution": "Some of these results are doubtful; see the notes after them.", "structure": {"cell": {"a": 3.149, "c": 10.489}, "sites": [["Mg", "2g", 0, 0, 0.3333], ["Ti", "1a", 0, 0, 0], ["Au", "1d", 0.5, 0.5, 0.5], ["Au", "2h", 0.5, 0.5, 0.1655]], "relaxed_in": "r²SCAN", "starting_structure": "a calculated one from the Alexandria database"}, "values": {"filled_shells": {"Ti 3d": {"electrons_per_atom": 2.9, "centre_eV": -1.77, "lower_mark_eV": -5.6, "upper_mark_eV": -0.2}, "Au 5d": {"electrons_per_atom": 9.7, "centre_eV": -5.12, "lower_mark_eV": -6.2, "upper_mark_eV": -3.8}}, "states_at_the_fermi_level_per_eV_per_atom": 0.45, "mean_states_per_eV_per_atom_in_ranges_from_the_fermi_level": {"−1.5 to 0 eV": 0.47, "−0.3 to 0 eV": 0.5, "0 to 0.3 eV": 0.45, "0 to 1.5 eV": 0.55}, "shares_at_the_fermi_level_percent": {"Ti 3d": 49, "Au 5d": 8, "the rest": 43}, "states_at_the_fermi_level_per_eV_per_atom_of_its_element": {"Ti 3d": 1.35, "Au 5d": 0.073}}, "ground_state": {"method": "r²SCAN", "program": "our DFT code", "energy_above_hull_meV_per_atom": 21, "magnetic_order": "antiferromagnetic"}, "repeats": [{"of": "the analysis of the shells", "report": ["Our own script projected VASP's r²SCAN states of our DFT code's structure on free atoms' orbitals, made orthogonal by Löwdin's method, so counts and shares are approximate.", "Filled states per atom, of the shells that this analysis covers, with their centre, and in brackets their mean energies around the 10% and the 90% mark: Ti 3d, 2.9 electrons at −1.76 eV (−5.64 to −0.21); Au 5d, 9.8 electrons at −5.14 eV (−6.18 to −3.88).", "Energies are from the Fermi level, and states are counted down to −12 eV, or −17 for Ti 3d. A shell may have gaps between its marks, and a little weight in a distant band can pull either one far out."]}, {"of": "the analysis of the Fermi level", "report": ["Our own script projected VASP's r²SCAN states of our DFT code's structure on free atoms' orbitals, made orthogonal by Löwdin's method, so counts and shares are approximate.", "States at the Fermi level, per eV and per atom of each element: Ti 3d 1.335 and Au 5d 0.070. So the states there are 49% Ti 3d, 8% Au 5d and 43% in other orbitals.", "All the states, of both spins, per eV and atom: 0.450 at the Fermi level. Below it they average 0.496 over 0.3 eV and 0.472 over 1.5 eV, and above it 0.451 and 0.550.", "Within 1.5 eV of the Fermi level, and averaged over about 0.1 eV, that density is highest (0.78) at +1.40 eV. It is lowest (0.31) at the lower end of that range."]}], "notes_on_the_results": {"notes": ["Within 1.5 eV of the Fermi level the density of states, per eV and atom and averaged over about 0.1 eV, is highest (0.79) at +1.40 eV. Within 1.5 eV of the Fermi level it is lowest (0.32) at the lower end of that range.", "The rest of the states lies in shells that aren't named, such as most elements' outer s, or in no orbital, as between the atoms. At the Fermi level it is so large that the named shells are a poor description. Most metals' empty p shells aren't projected on, so their neighbours' counts and shares take in part of that weight."]}, "run_times": {"this_property": ["Our DFT code, r²SCAN single point with density of states, 2 runs (12 atoms, 1,764-point k-mesh for the density of states, spin-polarised): 30 s (363 k-points) and 37 s (867 k-points) on 16 vCPUs (AMD EPYC)."]}}